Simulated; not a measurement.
{"formula": "Ba2IrCuGa6", "space_group": "R-3m", "property": "optical response and colour of a metal", "method": {"name": "r²SCAN", "program": "dft", "known_error": "In our tests on 21 metals, its reflectance near 633 nm missed the measured one by 4 percentage points in the median, but by 19 to 28 in copper, TiN and AuAl₂, and in an earlier test by 38 in VN."}, "notes": ["The spectrum is that of independent particles, without local fields or spin–orbit coupling. The free electrons' damping isn't calculated, but taken as 0.1 eV. The transitions between bands are smeared by 0.1 eV, and their lifetimes, which would smooth peaks and dips, are left out.", "A reflectance is a flat surface's at normal incidence, and the colour is that of its mirror reflection in daylight. They and ε are means over polarisations. The film is free-standing and has that mean ε, and the sunlight is AM1.5G. The sphere is far smaller than the wavelength, and a value for a range is a mean over photon energy. The dip is the lowest clear local minimum from 390 to 750 nm, and its place is only rough.", "The lowest plasmon is taken as the first energy at which ε₁ rises through zero with an ε₂ under 2, or under 5 if that zero is sharp. The strongest peak of energy loss can lie far higher. Over 8 eV ε₁ often grazes zero, so the plasmon can be many eV wide, and another zero could have counted. Its energy hasn't been tested against measurement."], "structure": {"cell": {"a": 6.583, "c": 17.648}, "sites": [["Ba", "6c", 0, 0, 0.2059], ["Ir", "3a", 0, 0, 0], ["Cu", "3b", 0, 0, 0.5], ["Ga", "18h", 0.1329, 0.8671, 0.614]], "relaxed_in": "r²SCAN", "starting_structure": "a calculated one from the Alexandria database"}, "values": {"unscreened_plasma_energy_of_free_electrons_eV": 2.92, "least_unscreened_plasma_energy_over_polarisations_eV": 2.78, "polarisation_of_plasmon_and_onset": "along c", "lowest_plasmon_eV": 12.04, "interband_onset_eV": null, "reflectance_percent": {"450 nm": 54, "550 nm": 57, "633 nm": 53, "650 nm": 52}, "permittivity_at_633_nm": {"ε1": 4.2, "ε2": 21}, "dip_in_reflectance": {"wavelength_nm": 670, "reflectance_percent": 52}, "interband_ε2": {"0.5 eV": 70, "0.75 eV": 47, "1 eV": 26, "1.25 eV": 27, "1.5 eV": 21, "2 eV": 22, "3 eV": 13, "5 eV": 5.8}, "colour_CIELAB": {"L*": 80, "a*": -3, "b*": 2, "C*": 3}, "sunlight_absorbed_by_an_opaque_piece_percent": 42, "daylight_through_a_10_nm_film_percent": 21, "width_of_hyperbolic_range_eV": 0.0, "absorption_of_a_small_sphere_in_water_um2_per_um3": {"400 to 700 nm": 17, "700 to 1350 nm": 5.6}, "mean_interband_ε2_from_800_to_2500_nm": 36}, "ground_state": {"method": "r²SCAN", "program": "dft", "energy_above_hull_meV_per_atom": 64, "magnetic_order": "none"}, "notes_on_the_results": {"notes": ["The free electrons' plasma energy is 2.92 eV (2.8 across c and 3.2 along c). The plasmon is given for light polarised along c, where the crystal conducts best. That polarisation's ε₁ first rises through zero at 3.24 eV, but with an ε₂ of 6.9 that is too damped to count as a plasmon. The lowest zero that is sharp, or has little loss, is the plasmon at 12.04 eV.", "For light polarised along c, the ε₂ of the transitions between bands is already over 1 at 0.3 eV, the lowest energy that is looked at, so no onset is given. A clear window, in which it stays under 1 just above the plasmon, is looked for only where the plasmon lies under 5 eV.", "At 633 nm, by axis, ε is 8.2 + 24i across c and −3.7 + 15i along c.", "The absorption of a small sphere of it in water has no strong, clear peak between 0.5 and 5 eV, but rises to 86 μm² per μm³ by 5 eV. The sphere's plasmon needs ε₁ near −3.5 and a small ε₂.", "From 1.03 eV to 2.25 eV, ε₁ is negative for one polarisation and positive for another, and that is the widest of several such stretches. But to count as hyperbolic it has to be larger in size than ε₂ in both, and no such range is 0.05 eV wide. Within that stretch it comes nearest at 1.23 eV, where ε is 8.1 + 24i across c and −12 + 35i along c.", "The remaining notes are on the crystal's structure and ground state.", "The crystal's relaxation began in space group C2/m with 10 atoms in the primitive cell, and ended within 0.03 Å of the higher symmetry of space group R-3m."]}, "run_times": {"this_property": ["r²SCAN single point with independent-particle optics (10 atoms, 294 k-points, 146 bands, k·p interpolation between the k-points): 73 s on 16 vCPUs (AMD EPYC)."]}}